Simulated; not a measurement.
{"film": "amorphous In–Ga oxide (In:Ga = 2:1)", "defect": "one N in place of an O", "series": "N atoms in place of O in amorphous In–Ga oxide (In:Ga = 2:1), from site to site", "method": "Plane-wave PAW DFT in our DFT code, at the one k-point (¼, ¼, ¼) and at the film's own fixed lattice. r²SCAN found the structures, with the middle of a smooth cutoff at 330 eV in the searches and then at 540 eV. HSE06, DD-PBE0 and HISS are single points at those structures, at 510 eV. DD-PBE0 has 1/ε∞ = 0.259 of exact exchange, by the film's calculated ε∞, and HISS is a double range-separated hybrid. An even number of electrons was relaxed without spin, and then tested for a lower magnetic state in r²SCAN, but not in the hybrids. \"HSE06, relaxed\" is no single point, but has each structure converged again in HSE06. At each charge DFT relaxed starting structures about the site. Where a first round of those gave a form of the wanted sort, with an even number of electrons, a learned potential proposed more. The lowest form of that sort was taken, which needn't be the lowest in the cell. Where hops were searched, it then settled, step by step, into any lower minimum that it reaches with its charge kept, either over less than 0.2 eV or, if that minimum is no hop away, by a way no higher than its lowest hop. The film wasn't annealed about it. At −1 it's the ion N³⁻ at the chosen O's site, or within 2.5 Å of it. At 0 that N has one hole, and at +1 it's bonded to a neighbouring O, wherever the two then lie. A lone N with two holes, or one that is bonded to several O, wasn't searched. A single hole counts as trapped if two atoms have at least 0.45 of its spin in r²SCAN, by Hirshfeld's moments. r²SCAN tends to spread a hole, and to distort the film too little about it. It may find none where a hybrid would, and the hybrids' single points may bind one too weakly. That, or a missed form, would make the correlation energy U too low. A formation energy has the Fermi level at the same method's conduction edge, counts N from ½N₂ and O from ½O₂ at rest, and has Kumagai and Oba's correction for a charge's images. A level (q/q′) is the Fermi level at which those charges' lowest forms tie. Unless they say otherwise, levels are counted from the same method's conduction edge in the perfect cell, with its atoms at rest, so a positive one is in the band. The valence edge is that cell's highest filled level, and a level under it means that the holes would rather be in the band. Two charges' forms may lie at different places, and what is calculated from both then includes the energy of that move. The edges are from a 2×2×2 mesh through Γ. Electrons that spread over more than a quarter of the atoms are the band's, and give no value. Atoms' charges and spins, lengths and harmonic wavenumbers are r²SCAN's, the last with all but the defect's own atoms held. A free energy adds the ideal gases, those atoms' modes and an O₂'s spin states, less the chosen O's three modes for each O of the film that those atoms include or replace, and no other change in the film's vibrations or edges. To see whether the glass itself had relaxed, each of r²SCAN's forms was undone and relaxed, which can miss a gain. A form one hop away wasn't, and may include one. It's the end of a hop that was recorded, and others may end lower. In, Ga and Zn count as bonded to O, F or N within 2.65, 2.35 and 2.5 Å, and to Cl within 0.35 more. Two anions are bonded within 2.1 Å, or 2.3 with Cl. A metal's count of O leaves out an added O₂. Its bond to O is broken or made if it passes that length by 0.15 Å on both sides. Coordinates are in Å from the middle of the defect's anions, or from the O that has most of a lone hole, as are a form's distances to the chosen site and to other forms. The film's change leaves out any atom that is added or taken out, with its bonds.", "film's_making": "The film is modelled by 8 cubic, periodic and stoichiometric cells of 180 atoms, with no surface and no hydrogen of their own. A learned potential cooled each from a melt, at 10 K/ps from 1,900 to 700 K, at no pressure. r²SCAN relaxed the cells to zero pressure, though a cube keeps a shear stress of about 1 GPa, and aged them: it put a vacancy (neutral, and +2) or a proton at each O, or a hydride beside each metal atom, relaxed, undid that and relaxed again, and kept any form that was over 0.04 eV lower with no O–O or metal–metal bond. A wider search can still find lower ones. A sputtered or ALD film isn't made so, and its structure may differ.", "known_errors": "At 30 sites of ten such defects in three compositions, r²SCAN's search was repeated with up to twice the starts and other random shakes. Of their 55 forms, 51 kept their energy within 0.05 eV. The other four differed by 0.3 to 0.5 eV (20 to 35% of r²SCAN's mean gap), two each way, so a search can miss a lower form. In cells four times as large, relaxed again in r²SCAN at the lower cutoff and with no new search, 55 formation energies moved by 0.13 eV, and 39 levels by 0.12 (root mean squares; both about 9% of that gap). Those of charged added O, of two holes and of two trapped electrons moved by up to 0.5. At the same structures, 16 r²SCAN levels differed in VASP by 0.04 eV, and 47 formation energies by 0.08 (root mean squares; 3 and 6% of that gap). From each method's conduction edge, 27 two-electron levels of added O, and of N, F or Cl in an O's place, lay on average 0.60 eV higher in r²SCAN than in the RPA with G₀W₀'s edge, and 0.42 higher in HSE06 (20 and 14% of G₀W₀'s gap). DD-PBE0's and HISS's differed from the RPA's by 2 and 4% of it (root mean squares).", "lab_check": "No energy or level of this defect in an amorphous film was compared with a measurement, so those and their trends with composition are unchecked. In crystals, the enthalpies of making Zn₃N₂, GaN and InN from their metals' oxides and N₂, with O₂ given off, were compared with measured ones, at 298 K and with r²SCAN's harmonic modes. HSE06's were 8% too low (0.39 eV for each N; a root mean square), which misses our bar of 0.2 eV, DD-PBE0's 8%, r²SCAN's 6% and HISS's 3%. HSE06's changes between metals were off by 22% of the measured changes, within our bar of 50%. In crystalline ZnO, the (0/−1) level's depth under the conduction edge was compared with a measured optical threshold. HSE06's was 45% too shallow (0.95 eV), which misses our bar of 0.3 eV, r²SCAN's 72%, DD-PBE0's 30% and HISS's 27%, though a threshold can overstate a level's depth. There HSE06 puts most of the neutral form's hole on N, as is observed. The level's change between oxides is unchecked. HSE06's gap of amorphous InGaZnO₄ is 21% under measured ones, and DD-PBE0's and HISS's are 8 to 9% over.", "cell": {"atoms": "In48 Ga24 O108", "side_Å": 13.28, "film's_density_g/cm³": 6.44}, "site": "cell 6, site 137 (In2Ga), an O that was chosen at random, apart from its cell's others, though its defect then led to a lower form of the cell", "that_O_in_the_perfect_film": {"its_metals_(and_how_many_O_each_has)": "Ga at 1.83 Å (4 O), In at 2.11 Å (5 O), In at 2.19 Å (6 O)", "Bader_charge_e": -1.31, "electron's_potential_energy_over_the_mean_at_O_eV": 0.0, "atoms_within_3.5_Å_of_it_xyz": "O 0.00 0.00 0.00; Ga 0.57 -1.48 0.92; In -0.19 2.00 0.64; In 1.12 0.41 -1.84; O 0.05 2.30 -1.60; O -0.70 -1.83 2.19; O 2.71 0.92 -0.68; O 0.62 -2.98 -0.11; O 2.32 -1.30 1.49; O -0.09 -0.54 -3.14; O -0.27 1.65 2.76; O 2.30 -1.57 -1.90; O -1.99 2.81 0.11; In -1.91 -0.26 2.88"}, "cell's_gap_eV": {"r²SCAN": 1.54, "HSE06": 2.52, "DD-PBE0": 3.29, "HISS": 3.45, "HSE06, relaxed": 2.57}, "calculated_static_permittivity_in_the_correction": 14.8, "charges": [{"charge": "+1", "starting_structures": "33", "it_is": "N bonded to an O", "bonds": ["O–N at 1.584 Å"], "its_anions": [{"atom": "O", "its_metals_(and_how_many_O_each_has)": "In at 2.16 Å (5 O), In at 2.26 Å (6 O), In at 2.27 Å (6 O)", "Bader_charge_e": -0.91}, {"atom": "N", "its_metals_(and_how_many_O_each_has)": "Ga at 1.92 Å (3 O), In at 2.13 Å (4 O), In at 2.22 Å (5 O)", "Bader_charge_e": -0.94}], "from_the_chosen_site_Å": 1.59, "film's_change": {"furthest_move": "O by 0.67 Å", "move_over_0.5_Å": "1 O"}, "atoms_within_3.5_Å_xyz": "O 0.74 0.23 -0.16; N -0.74 -0.23 0.16; In -0.36 0.02 -2.01; Ga -0.74 -1.91 1.08; In -1.68 1.60 0.74; In 2.02 -1.64 -0.17; O 1.00 -1.87 1.66; O -1.47 1.81 -1.63; O 0.79 -2.02 -1.85; In 2.05 2.01 0.36; O 0.00 2.78 1.23; O 2.19 1.35 2.31; O -0.79 -3.38 -0.01", "its_own_atoms'_wavenumbers_cm⁻¹": [735, 693, 452, 422, 378, 266], "highest_filled_Kohn–Sham_level,_where_it's_over_the_valence_edge_and_lies_at_the_defect,_from_the_conduction_edge_eV": {"HSE06, relaxed": -2.37}, "formation_energy_eV": {"r²SCAN": 5.43, "HSE06": 5.54, "DD-PBE0": 5.9, "HISS": 6.19, "HSE06, relaxed": 5.55}, "of_which_the_images'_correction_in_r²SCAN_eV": 0.1, "to_add_for_a_free_energy_eV": {"against": "1 bar of N₂ and 0.2 bar of O₂", "100 °C": -0.06}}, {"charge": "0", "starting_structures": "7, of which 1 shared their charge with a band, or had no bond to hold it", "its_anions": [{"atom": "N", "its_metals_(and_how_many_O_each_has)": "Ga at 1.88 Å (3 O), In at 2.13 Å (4 O), In at 2.21 Å (5 O)", "Bader_charge_e": -1.17, "spin": 0.78}], "atoms_with_at_least_0.1_of_the_hole's_spin": [{"atom": "N", "its_metals_(and_how_many_O_each_has)": "Ga at 1.88 Å (3 O), In at 2.13 Å (4 O), In at 2.21 Å (5 O)", "Bader_charge_e": -1.17, "spin": 0.78, "is_the_defect's_own_atom": true}], "from_the_chosen_site_Å": 0.11, "film's_change": {"furthest_move": "O by 0.10 Å"}, "atoms_within_3.5_Å_xyz": "N 0.00 0.00 0.00; Ga 0.49 -1.54 0.95; In -0.30 2.01 0.64; In 1.01 0.42 -1.92; O 2.53 0.88 -0.62; O -0.07 2.31 -1.65; O -0.82 -1.87 2.19; O 2.24 -1.35 1.51; O 0.56 -3.03 -0.10; O -0.22 -0.53 -3.21; O -0.40 1.66 2.79; O 2.19 -1.59 -1.93", "formation_energy_eV": {"r²SCAN": 4.59, "HSE06": 4.63, "DD-PBE0": 4.63, "HISS": 4.68, "HSE06, relaxed": 4.62}}, {"charge": "−1", "starting_structures": "23", "it_is": "a nitride ion", "its_anions": [{"atom": "N", "its_metals_(and_how_many_O_each_has)": "Ga at 1.84 Å (3 O), In at 2.09 Å (4 O), In at 2.13 Å (4 O)", "Bader_charge_e": -1.56}], "from_the_chosen_site_Å": 0.24, "film's_change": {"furthest_move": "In by 0.19 Å"}, "atoms_within_3.5_Å_xyz": "N 0.00 0.00 0.00; Ga 0.75 -1.41 0.91; In 0.00 1.97 0.68; In 1.22 0.41 -1.70; O 0.24 2.38 -1.65; O -0.44 -1.83 2.27; O 0.91 -2.97 -0.08; O 2.54 -1.26 1.49; O 2.96 0.98 -0.76; O 0.13 -0.42 -3.21; In -1.63 -0.21 2.83; O -0.06 1.75 2.86; O -2.47 0.87 -2.13; In -1.72 -1.10 -2.73; O -1.71 2.97 0.13", "its_own_atoms'_wavenumbers_cm⁻¹": [748, 511, 344], "highest_filled_Kohn–Sham_level,_where_it's_over_the_valence_edge_and_lies_at_the_defect,_from_the_conduction_edge_eV": {"r²SCAN": -0.48, "HSE06": -1.27, "DD-PBE0": -2.03, "HISS": -2.03, "HSE06, relaxed": -1.31}, "formation_energy_eV": {"r²SCAN": 4.47, "HSE06": 4.27, "DD-PBE0": 3.95, "HISS": 4.08, "HSE06, relaxed": 4.23}, "of_which_the_images'_correction_in_r²SCAN_eV": 0.11, "to_add_for_a_free_energy_eV": {"against": "1 bar of N₂ and 0.2 bar of O₂", "100 °C": -0.06}}], "between_the_charges'_forms_in_r²SCAN_Å": {"+1 and 0": 1.5, "+1 and −1": 1.8, "0 and −1": 0.3}, "levels_from_the_conduction_edge_eV": {"(+1/−1)": {"r²SCAN": -0.48, "HSE06": -0.63, "DD-PBE0": -0.97, "HISS": -1.05, "HSE06, relaxed": -0.66}, "(+1/0)": {"r²SCAN": -0.84, "HSE06": -0.91, "DD-PBE0": -1.27, "HISS": -1.51, "HSE06, relaxed": -0.93}, "(0/−1)": {"r²SCAN": -0.11, "HSE06": -0.35, "DD-PBE0": -0.68, "HISS": -0.6, "HSE06, relaxed": -0.39}}, "those_levels_over_the_valence_edge_eV": {"(+1/−1)": {"r²SCAN": 1.06, "HSE06": 1.89, "DD-PBE0": 2.32, "HISS": 2.39, "HSE06, relaxed": 1.9}, "(+1/0)": {"r²SCAN": 0.7, "HSE06": 1.61, "DD-PBE0": 2.03, "HISS": 1.94, "HSE06, relaxed": 1.64}, "(0/−1)": {"r²SCAN": 1.43, "HSE06": 2.17, "DD-PBE0": 2.62, "HISS": 2.85, "HSE06, relaxed": 2.17}}, "correlation_energy_U,_the_second_electron's_level_less_the_first's_eV": {"r²SCAN": 0.73, "HSE06": 0.56, "DD-PBE0": 0.59, "HISS": 0.91, "HSE06, relaxed": 0.53}, "stablest_of_these_charges_at_the_conduction_edge,_before_any_hop": {"r²SCAN": "−1", "HSE06": "−1", "DD-PBE0": "−1", "HISS": "−1", "HSE06, relaxed": "−1"}, "those_methods_agree_on_it": true, "notes": ["Adding this defect and undoing it lowered the cell by 0.12 eV in r²SCAN, so the search began again from the lower cell, in which the chosen O may have moved, and all values are counted from that."], "note_on_the_runs": "A run of rough relaxations has up to four, with the time of all and the steps of the longest.", "run_times": ["rough r²SCAN relaxations of a search, in our DFT code, 51 runs (180 atoms): 100 to 2,307 s each on 4 vCPUs (AMD EPYC, Intel Xeon).", "relaxations with a learned potential, and not DFT, 4 runs (180 atoms): 7 to 8 s each on one shared H100.", "r²SCAN relaxation and single point, in our DFT code, 5 runs (180 atoms): 162 to 794 s each on 8 vCPUs (AMD EPYC, Intel Xeon).", "single points in HSE06, DD-PBE0, HISS, with the search for lower states, in our DFT code, 4 runs (180 atoms): 42 to 158 s each on one H100.", "HSE06 relaxation and single point, in our DFT code, 4 runs (180 atoms): 23 to 48 s each on one H100.", "r²SCAN force constants by finite differences, in our DFT code, 3 runs (180 atoms): 456 to 515 s each on 8 vCPUs (AMD EPYC, Intel Xeon).", "the molecule N₂ in each method, with its modes, in our DFT code (2 atoms): 376 s on 8 vCPUs (Intel Xeon).", "the molecule O₂ in each method, in our DFT code (2 atoms): 82 s on one H200.", "rough r²SCAN relaxations of a search, in our DFT code (180 atoms): 60 s on 8 vCPUs (AMD EPYC).", "single points in r²SCAN, HSE06, DD-PBE0, HISS, with the search for lower states, in our DFT code (180 atoms): 140 s on one H100.", "single points in HSE06, with the search for lower states, in our DFT code (180 atoms): 42 s on one H100."]}